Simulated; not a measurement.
{"formula": "Ta1.5V0.5O5", "space_group": "C2/c", "property": "random alloy", "of": {"alloy": "(Ta1-xVx)2O5", "x": 0.25}, "method": {"name": "r²SCAN on a special quasirandom cell of 112 atoms, at 0 K and without the entropy of mixing; the gap is HSE06's without spin–orbit coupling, self-consistent on one k-point, plus what a dense mesh adds in the end members, and with degenerate band edges averaged", "program": "The DFT code, and icet 4.0 for the arrangement", "known_error": "In our tests on 25 oxides of early transition metals to which it gave 2 to 4 eV, HSE06 missed the measured gap, mostly an edge of absorption, by 0.4 eV on average, and was usually too wide."}, "notes": ["The formation energy is relative to bcc Ta, bcc V and O₂ molecules.", "Coordinates of k are in the reciprocal axes of the conventional cell."], "caution": "Some of these results are doubtful; see the notes after them.", "structure": {"cell": {"a": 12.596, "b": 4.817, "c": 5.494, "beta": 103.79}, "sites": [[{"Ta": 0.75, "V": 0.25}, "8f", 0.1404, 0.245, 0.2588], ["O", "4e", 0, 0.1065, 0.25], ["O", "8f", 0.1099, 0.444, 0.977], ["O", "8f", 0.2046, 0.0692, 0.6292]], "relaxed_in": "r²SCAN", "starting_structure": "one between the relaxed Ta2O5 and V2O5, both begun in the structure of Ta2O5, which is a calculated one from the Open Quantum Materials Database"}, "values": {"band_gap_eV": 3.39, "band_gap_with_spin_orbit_eV": 3.39, "gap_type": null, "bowing_at_this_x_eV": null, "end_members_gaps_in_this_structure_eV": {"Ta2O5": 4.73, "V2O5": 2.64}, "mixing_energy_meV_per_atom": 13.7, "interaction_parameter_eV_per_shared_site": 0.256, "formation_energy_eV_per_atom": -2.911, "density_g_per_cm3": 7.73, "volume_Å3_per_atom": 11.56, "volume_above_vegards_law_percent": 0.4}, "ground_state": {"method": "r²SCAN", "program": "dft", "energy_above_hull_meV_per_atom": 58}, "notes_on_the_results": {"notes": ["The conduction bottom has only 22% of its weight at zone-boundary point k = (0.5, 0.5, 0), unlike an end member's, so the gap counts as neither direct nor indirect. It may be narrower in a larger cell.", "The bowing has no value, since a band edge is unlike the end members'. Taken as they stand, the gaps would give 5.18 eV.", "That figure is of the gap from Γ to zone-boundary point k = (0.5, 0.5, 0), which is 4.78 eV in Ta2O5 and 3.10 in V2O5.", "Among measured and predicted phases the hull is of Ta9VO25 (I-4) and TaVO5 (Pnma), and lies 44 meV per atom below the end members in this structure, from which the mixing energy is taken.", "The structure is the supercell's average, in Ta2O5's symmetry, and the atoms lie up to 0.17 Å from its sites. A learned potential took the relaxation's first steps, and DFT finished it."]}, "run_times": {"this_property": ["r²SCAN single point, 3 runs (14 atoms): from 3 s (48 k-points) to 30 s (240 k-points) on 4 vCPUs (Intel Xeon), summing to 59 s.", "r²SCAN relaxation (14 atoms, 60 k-points, 6 steps): 5 s on 16 vCPUs (Intel Xeon).", "r²SCAN single point with band energies, 2 runs (14 atoms, 60 k-points): 5 s (bands at 39 k-points) and 8 s (bands at 134 k-points) on 16 vCPUs (Intel Xeon).", "r²SCAN single point with band energies (14 atoms, 60 k-points, bands at 17 k-points): 3 s on one H100 GPU.", "r²SCAN+SOC single point with band energies (14 atoms, 48 k-points, bands at 12 k-points): 3 s on one H100 GPU.", "The learned potential PET-OMat, first guess at the structure, which DFT may not use (14 atoms): 11 s on 4 vCPUs (Intel Xeon).", "r²SCAN single point, 4 runs (14 atoms): from 7 s (64 k-points) to 15 s (280 k-points) on 4 vCPUs (AMD EPYC), summing to 45 s.", "r²SCAN relaxation (14 atoms, 64 k-points, 7 steps): 12 s on 4 vCPUs (AMD EPYC).", "r²SCAN relaxation (112 atoms, 2×2×2 k-mesh, 6 steps): 65 s on 16 vCPUs (AMD EPYC).", "r²SCAN single point with band energies, 2 runs: 8 s (14 atoms, 64 k-points, bands at 149 k-points) and 27 s (112 atoms, 1 k-point, bands at 10 k-points) on 16 vCPUs (AMD EPYC).", "r²SCAN single point with band energies, 4 runs (14 atoms): from 5 s (8 k-points, bands at 7 k-points) to 9 s (64 k-points, bands at 20 k-points) on 4 vCPUs (AMD EPYC), summing to 28 s.", "The learned potential PET-MAD, relaxations of the shaken end members, with the choice of their supercell (112 atoms): 50 s on 4 vCPUs (AMD EPYC).", "HSE06 single point with band energies, 4 runs (14 atoms, bands at 7 k-points): from 10 s (64 k-points) to 19 s (8 k-points) on 16 vCPUs (AMD EPYC), summing to 58 s.", "icet and the learned potential PET-MAD, search for a special quasirandom structure, and its relaxation to start DFT from (112 atoms): 83 s on 4 vCPUs (AMD EPYC).", "r²SCAN+SOC single point with band energies, 2 runs (14 atoms, 8 k-points, bands at 7 k-points): 12 to 13 s each on 4 vCPUs (AMD EPYC).", "r²SCAN+SOC single point with band energies (112 atoms, 1 k-point, bands at 2 k-points): 59 s on 16 vCPUs (AMD EPYC).", "HSE06 single point with unfolded bands (112 atoms, 1 k-point, bands at 7 k-points): 45 min on 16 vCPUs (AMD EPYC).", "Together these used 13 vCPU-hours and 5 s of an H100.", "Of these, the runs added for a random alloy's supercell (methods run: r²SCAN, a learned potential, HSE06, r²SCAN+SOC) used 13 vCPU-hours and 3 s of an H100.", "A calculation may also rest on runs that weren't added for it.", "Its runs, timed or not, include those on its pure end members."]}}